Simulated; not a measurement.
{"formula": "Sr2Pd4AlGe3", "space_group": "P-4m2", "property": "plasma frequency and Fermi velocity", "method": {"name": "r²SCAN", "program": "The DFT code and BoltzTraP2 26.3.1", "known_error": "In our tests on 28 metals, its plasma frequencies missed the measured ones by 13% in the median and were mostly too high, most of all in the magnets Fe and FeSn, at 1.7 and 2.6 times the measured."}, "notes": ["BoltzTraP2 interpolated the bands from 660 irreducible k-points. The sums over the Fermi surface are at 300 K, without spin–orbit coupling. The plasma frequency is Drude's, unscreened. All electrons are taken to have one mean free path λ, which isn't calculated. Correlations that make electrons heavier are left out."], "structure": {"cell": {"a": 4.349, "c": 10.419}, "sites": [["Sr", "2g", 0, 0.5, 0.2481], ["Pd", "1a", 0, 0, 0], ["Pd", "1b", 0.5, 0.5, 0], ["Pd", "2g", 0, 0.5, 0.6292], ["Al", "1c", 0.5, 0.5, 0.5], ["Ge", "1d", 0, 0, 0.5], ["Ge", "2g", 0, 0.5, 0.8752]], "relaxed_in": "r²SCAN", "starting_structure": "a calculated one from the Alexandria database"}, "values": {"plasma_frequency_eV": 4.68, "rms_fermi_velocity_1e5_m_per_s": 5.61, "resistivity_times_mean_free_path_1e-16_ohm_m2": 13.1, "lowest_plasma_frequency_eV": 3.48, "highest_plasma_frequency_eV": 5.17, "resistivity_times_mean_free_path_along_best_axis_1e-16_ohm_m2": 10.4, "resistivity_times_mean_free_path_along_worst_axis_1e-16_ohm_m2": 26.5}, "ground_state": {"method": "r²SCAN", "program": "dft", "energy_above_hull_meV_per_atom": 52, "magnetic_order": "none"}, "notes_on_the_results": {"notes": ["The plasma frequency is 5.17 eV in the ab plane and 3.48 along c, with a root mean square of 4.68. On their own k-mesh, these sums have 0.52 states per eV and atom at the Fermi level.", "The resistivity times λ is 10.4 × 10⁻¹⁶ Ω m² in the ab plane and 26.5 along c, with a harmonic mean of 13.1."]}, "run_times": {"this_property": ["r²SCAN single point with band energies (10 atoms, 256 k-points, bands at 50 k-points): 22 s on 4 vCPUs (AMD EPYC).", "r²SCAN single point with band energies, 6 runs (10 atoms, 256 k-points): from 15 s (bands at 115 k-points) to 38 s (bands at 320 k-points) on 16 vCPUs (AMD EPYC), summing to 2.7 min.", "BoltzTraP2, band interpolation and Boltzmann transport, 4 runs (10 atoms, 8 bands): from 4 s (50 irreducible k-points) to 10 s (660 irreducible k-points) on 4 vCPUs (AMD EPYC), summing to 24 s.", "Together these used 46 vCPU-minutes."]}}